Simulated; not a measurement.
{"formula": "C8H20Cl4O6Tc", "space_group": "Fdd2", "property": "relaxed structure and formation energy", "method": {"name": "r²SCAN+rVV10", "program": "dft", "known_error": "On molecular and organic crystals with hydrogen in our tests, none with a Hubbard U, it put 14 formation energies 0.1 eV per atom below their measured enthalpies, and made volumes 5% too small, on average. Its competing phases and elements may have used any of our builds. Put on one zero, their energies agreed within 0.13 meV per atom in nine of ten, but about one magnetic run in fifty ended in another state."}, "notes": ["The hull is built from a list of measured and predicted phases of these elements, in the same method. Most of those were relaxed by a learned potential and then loosely by DFT, which in a few left the potential's cell as it was.", "In our tests the cohesive energies of 22 transition metals missed by 0.4 eV per atom on average, and a compound carries its elements' errors in proportion.", "The density takes Tc's mass number as 98.", "The formation energy leaves out zero-point energy, which matters with so much hydrogen.", "The cohesive energy is relative to free atoms, and not to free molecules.", "An organic compound can lie far above the hull and still keep, since its bonds change only over high barriers.", "The groups are judged by their atoms' distances, and leave out bonds to metals.", "A label such as H1 counts that element's sites, in the structure's order.", "The formation energy is relative to hcp Tc, H₂ molecules, graphite, O₂ molecules and Cl₂ molecules.", "Our list of phases has no other structure of this formula, so none was compared.", "Technetium has no stable isotope, so this crystal is radioactive.", "Without a U, the gap in r²SCAN+rVV10 of a compound with moments on an open d shell can be several times too narrow.", "r²SCAN+rVV10 can choose the wrong magnetic order, or give one to a crystal that really has none."], "caution": "Some of these results are doubtful; see the notes after them.", "values": {"formation_energy_eV_per_atom": -0.565, "energy_above_hull_meV_per_atom": 137, "cohesive_energy_eV_per_atom": 4.09, "band_gap_eV": 2.05, "gap_is_direct": false, "least_direct_gap_eV": 2.49, "density_g_per_cm3": 1.9, "volume_Å3_per_atom": 10.14, "magnetic_order": "ferromagnetic", "kind_of_order_is_decided_in_this_method": false, "net_moment_μB_per_formula_unit": 3.0, "covalent_groups_of_non_metals_per_formula_unit": {"C4H8O2": 2, "H2O": 2}, "dimensions_of_bonding": 0, "is_polar": true, "nearest_neighbours_Å": {"H–O": 1.0, "H–C": 1.09, "C–O": 1.44, "Tc–O": 2.07, "Tc–Cl": 2.31}, "neighbours": {"Tc": "2 O at 2.07 Å (84° apart) and 4 Cl (2 at 2.31 and 2 at 2.34 Å) [TcO₂Cl₄ octahedron, angles 84 to 95°]", "H1, H2, H4, H5, H6, H7, H8 and H9": "1 C at 1.09 to 1.10 Å", "H3 and H10": "1 O at 1.00 Å, facing 1 O at 1.59 to 1.61 Å (O–H···O 167 to 168°)", "C1, C2, C3 and C4": "2 H at 1.09 to 1.10 Å (110° apart), 1 O at 1.44 Å and 1 C at 1.50 to 1.51 Å (O–C–C 109 to 111°)", "O1 and O3": "2 C at 1.44 Å (110 to 111° apart)", "O2": "2 H at 1.00 Å (110° apart) and 1 Tc at 2.07 Å", "Cl1 and Cl2": "1 Tc at 2.31 to 2.34 Å"}, "lowest_mixture_of_other_formulas": [{"formula": "(H3O)Cl·2H2O", "space_group": "Cc", "share_of_atoms": 0.564, "formation_energy_eV_per_atom": -1.036, "structure_is_from": "the Materials Project"}, {"formula": "CH4", "space_group": "I-43m", "share_of_atoms": 0.192, "formation_energy_eV_per_atom": -0.258, "structure_is_from": "the Materials Project"}, {"formula": "C", "share_of_atoms": 0.16}, {"formula": "TcCl4", "space_group": "Pbca", "share_of_atoms": 0.064, "formation_energy_eV_per_atom": -1.039, "structure_is_from": "the Materials Project"}, {"formula": "Tc2C", "space_group": "P6_3/mmc", "share_of_atoms": 0.019, "formation_energy_eV_per_atom": -0.105, "structure_is_by_analogy": true}], "energy_above_that_mixture_meV_per_atom": 137}, "structure": {"cell": {"a": 18.213, "b": 25.513, "c": 6.806}, "sites": [["Tc", "8a", 0, 0, -0.0028], ["H", "16b", 0.0001, 0.1567, 0.732], ["H", "16b", 0.0109, 0.2585, 0.358], ["H", "16b", 0.0375, 0.4253, 0.7583], ["H", "16b", 0.0524, 0.3155, 0.6734], ["H", "16b", 0.0429, 0.0788, 0.544], ["H", "16b", 0.0454, 0.1783, 0.1768], ["H", "16b", 0.0528, 0.2776, 1.0044], ["H", "16b", 0.098, 0.1534, 0.7418], ["H", "16b", 0.0995, 0.1203, 0.3957], ["H", "16b", 0.108, 0.4649, 0.7425], ["C", "16b", -0.0009, 0.2205, 0.4234], ["C", "16b", 0.0045, 0.3215, 0.767], ["C", "16b", 0.0494, 0.1182, 0.4848], ["C", "16b", 0.0508, 0.1587, 0.6455], ["O", "16b", 0.0124, 0.3718, 0.859], ["O", "16b", 0.0537, 0.4616, 0.7234], ["O", "16b", 0.0575, 0.2102, 0.5602], ["Cl", "16b", 0.0683, 0.4547, 0.2672], ["Cl", "16b", 0.0907, 0.0647, 0.0249]], "relaxed_in": "r²SCAN+rVV10", "before_relaxation": {"source": "a measured one from the Crystallography Open Database", "space_group": "Fdd2", "cell": {"a": 18.495, "b": 25.73, "c": 7.023}, "sites": [["Tc", "8a", 0, 0, 0], ["H", "16b", 0.0041, 0.1587, 0.7156], ["H", "16b", 0.0095, 0.2502, 0.3556], ["H", "16b", 0.041, 0.4245, 0.7167], ["H", "16b", 0.0415, 0.3195, 0.6874], ["H", "16b", 0.0435, 0.0842, 0.5558], ["H", "16b", 0.0428, 0.1741, 0.1997], ["H", "16b", 0.0441, 0.2808, 0.9861], ["H", "16b", 0.0883, 0.1524, 0.7344], ["H", "16b", 0.0934, 0.1187, 0.4265], ["H", "16b", 0.1052, 0.4641, 0.7025], ["C", "16b", 0.0018, 0.2173, 0.4196], ["C", "16b", 0.0015, 0.3256, 0.7736], ["C", "16b", 0.0482, 0.1181, 0.4962], ["C", "16b", 0.0492, 0.159, 0.6455], ["O", "16b", 0.0106, 0.3741, 0.8669], ["O", "16b", 0.0536, 0.4608, 0.7203], ["O", "16b", 0.0593, 0.2088, 0.5563], ["Cl", "16b", 0.0663, 0.4554, 0.2799], ["Cl", "16b", 0.0897, 0.0632, 0.0268]]}}, "measured": ["Measured at 173 K: a = 18.495 Å, b = 25.730 Å and c = 7.023 Å (Abram et al., Chemical Communications (Cambridge, United Kingdom), 2005; COD 7100531). The relaxed volume is 5.4% smaller. In the measured cell, the relaxed fractional coordinates put every atom but H within 0.13 Å of its measured place, and every H within 0.33 Å. A measured place of H is often rough, above all where it was found with X-rays, which hardly see H and put it too near the atom that it is bonded to."], "notes_on_the_results": {"notes": ["DFT reaches this structure both by itself and after a learned potential has taken the relaxation's first steps. No distortion of lower symmetry was looked for, except any that an order of spins or orbitals brings, so the crystal may be unstable against one.", "Another state ties with parallel spins, which are shown by convention.", "The lowest orders that were compared lie within 1 meV per magnetic atom of each other, so in this method the crystal would order only below about 10 K, if at all, unless other pairs of spins couple more strongly.", "Its volume ends 5% smaller than in the measured structure from which it began. The calculation leaves out thermal and zero-point expansion.", "The strongest bonds, judged by their lengths, form separate C₄H₈O₂ and TcO₂H₄Cl₄ groups, and the shortest contact between those is H–O at 1.59 Å. Between atoms other than H it is O–O at 2.58 Å.", "The magnetic order is undecided, since the lowest states are too close to rank with confidence.", "The gap depends on the order: in r²SCAN+rVV10 and on the same k-points, another state, with opposed spins and no net moment, has a gap that is 0.07 eV wider.", "The band gap runs from the top of the valence bands at a point near k = (0, 0, 0.47) in the majority spin to the bottom of the conduction bands at a point near k = (1, 1, 0.19) in the other. The least direct gap within one spin lies at Γ. Here k is in the reciprocal axes of the conventional cell."]}, "run_times": {"relaxation_and_ground_state": ["The learned potential PET-MAD, first guess at the structure, which DFT may not use (78 atoms): 25 s on 4 vCPUs (AMD EPYC).", "r²SCAN+rVV10 single point, 10 runs: from 12 s (78 atoms, 12 k-points, light settings) to 83 s (156 atoms, 12 k-points, spin-polarised, light settings) on 16 vCPUs (Intel Xeon), summing to 5.5 min.", "r²SCAN+rVV10 relaxation, 5 runs (spin-polarised): from 55 s (78 atoms, 48 k-points, 2 steps) to 4.2 min (156 atoms, 40 k-points, 2 steps) on 16 vCPUs (Intel Xeon), summing to 11 min.", "r²SCAN+rVV10 single point with band energies, 2 runs (78 atoms, 80 k-points, spin-polarised): 2.2 min (bands at 26 k-points) and 3.9 min (bands at 45 k-points) on 16 vCPUs (Intel Xeon).", "Together these used 6.0 vCPU-hours."]}}